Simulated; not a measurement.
{"material": "amorphous Hf₅₄Si₂₄La₁₁Ti₁₁ oxide", "nominal_atomic_percent": {"Hf": 18.34, "La": 3.74, "O": 66.04, "Si": 8.15, "Ti": 3.74}, "how_its_cells_were_made": "The learned potential PET-MAD-S 1.6 cooled 6 melts of about 100 atoms (starting temperature 4100 to 4400 K) at 89 to 98 K/ps, with its pressure corrected to DFT's, to 45% of their starting temperature, and then to 300 K in a few ps. VASP, in r²SCAN+rVV10 without spin, then relaxed each glass's atoms and volume at 0 K. Springs kept the hot anions from pairing. So fast a quench leaves more disorder than a real glass has, and the composition may really crystallise or unmix.", "cell": "Number 2 of 6. One cell's values scatter about the glass's.", "atoms_in_the_cell": {"Hf": 19, "La": 4, "O": 66, "Si": 8, "Ti": 3}, "structure": {"method": "A learned potential's quench, last relaxed in r²SCAN+rVV10 by our DFT code.", "cubic_cell_side_angstrom": 10.955, "positions_angstrom": {"Hf": [[8.94, 8.86, 6.84], [7.94, 3.02, 3.68], [3.27, 1.44, 6.61], [2.94, 9.22, 4.78], [2.39, 5.64, 2.98], [2.91, 1.43, 2.92], [5.94, 0.68, 1.26], [5.01, 3.85, 1.29], [0.05, 2.97, 2.02], [10.87, 7.89, 3.91], [6.39, 2.02, 9.05], [0.63, 10.35, 6.74], [9.05, 5.29, 10.64], [6.21, 5.66, 3.81], [10.93, 6.74, 8.49], [0.89, 7.39, 0.81], [7.88, 9.92, 3.89], [6.0, 8.78, 9.25], [10.48, 10.64, 1.59]], "La": [[4.21, 8.53, 1.68], [10.51, 2.43, 8.67], [0.73, 3.44, 5.41], [8.05, 4.95, 6.82]], "O": [[5.17, 9.42, 7.59], [2.55, 5.29, 5.04], [2.72, 10.51, 6.32], [1.61, 5.65, 7.45], [5.6, 2.4, 10.92], [2.46, 7.65, 3.52], [7.1, 1.32, 7.32], [4.2, 5.58, 8.02], [8.34, 8.61, 2.41], [5.01, 1.26, 5.74], [9.24, 6.91, 7.37], [6.18, 7.2, 2.56], [9.2, 8.35, 4.8], [8.12, 6.42, 0.98], [8.03, 9.25, 8.76], [9.13, 3.82, 1.24], [4.86, 8.69, 4.7], [7.44, 1.01, 4.55], [7.66, 1.75, 1.71], [4.82, 1.9, 2.42], [4.36, 5.1, 2.91], [0.85, 9.41, 4.9], [1.05, 1.38, 7.1], [6.81, 3.19, 5.42], [4.22, 10.94, 0.31], [9.73, 10.56, 6.21], [2.38, 10.16, 9.05], [9.44, 10.91, 3.13], [7.05, 0.17, 10.2], [9.82, 3.44, 6.68], [10.33, 6.91, 10.47], [3.06, 3.22, 1.02], [6.11, 3.79, 8.28], [2.79, 3.37, 7.17], [3.21, 10.46, 3.13], [6.13, 6.42, 5.64], [2.51, 4.41, 9.58], [6.19, 7.15, 8.25], [6.46, 8.46, 0.36], [7.15, 9.21, 5.84], [1.05, 1.16, 2.07], [1.66, 7.48, 9.52], [7.63, 5.47, 9.37], [10.23, 4.88, 8.96], [0.37, 6.29, 2.5], [8.19, 2.77, 10.02], [9.94, 2.88, 3.69], [0.62, 3.9, 0.27], [10.01, 1.57, 0.61], [4.14, 8.39, 10.06], [4.35, 1.29, 8.59], [0.44, 6.65, 5.45], [1.53, 3.74, 3.07], [2.83, 7.75, 6.29], [0.2, 8.84, 2.1], [5.22, 5.23, 10.82], [6.27, 10.25, 2.6], [6.6, 4.0, 2.51], [2.51, 1.88, 4.76], [8.08, 5.0, 4.28], [1.92, 1.89, 10.06], [10.91, 8.77, 7.77], [9.32, 9.93, 0.12], [2.05, 9.1, 0.43], [9.51, 0.46, 8.93], [2.66, 6.51, 1.15]], "Si": [[2.89, 4.71, 8.05], [2.58, 8.75, 9.87], [1.97, 6.46, 5.98], [7.37, 7.72, 1.51], [6.57, 1.61, 5.82], [2.06, 3.4, 10.73], [8.55, 10.46, 9.77], [8.61, 2.4, 0.58]], "Ti": [[5.75, 5.44, 9.12], [5.63, 8.21, 6.24], [3.26, 0.61, 9.86]]}}, "density": {"method": "The volume that VASP's r²SCAN+rVV10 gave after the learned potential's quench.", "known_error": "It was 4% from the measured density (root mean square) in 45 oxide glasses and dense films.", "g_per_cm3": 6.78}, "thermal_conductivity": {"method": "Calculated by the harmonic theory of Allen and Feldman, in r²SCAN+rVV10 without spin, by our plane-wave PAW DFT code. That relaxed the cell's atoms again at its volume, to 0.003 eV/Å, and found its force constants by perturbation theory, at 500 eV and Γ. They were interpolated to 4×4×4 wavevectors, with the long-ranged forces of the Born charges. A mode's diffusivity sums its couplings to the others by the heat flux, and we gave that sum's delta function a Gaussian's standard deviation of 1.2 meV, which is four spacings of the lower half of the modes. The modes have Bose–Einstein statistics, and the structure is frozen at every temperature. Anharmonicity, the long free paths of sound waves, any electrons' heat and a film's interfaces are left out.", "known_error": "It usually reads low, and it failed its check on films. For about 55 bulk oxide glasses at room temperature, it gave a median 0.8 of the measured value, and 0.65 to 1.1 for eight in ten. About a quarter of those were measured as diffusivities, which we multiplied by our own heat capacities. For 19 oxide and nitride films the median was 0.8 too, but that range was 0.5 to 1.6, and it predicted the changes between one laboratory's films no better than assuming none. In–Zn and In–Ga–Zn oxides read 0.45 to 0.75, and no oxide of Hf or Zr could be checked. Other temperatures are nearly unchecked, and the cold values can be much lower still, as Si₃N₄'s was at 100 K.", "at_300_k_w_per_m_k": 0.662, "along_x_y_and_z_at_300_k_w_per_m_k": [0.651, 0.616, 0.719], "by_temperature_w_per_m_k": {"100 K": 0.352, "150 K": 0.465, "200 K": 0.551, "250 K": 0.615, "300 K": 0.662, "400 K": 0.724, "500 K": 0.761, "600 K": 0.783}}, "dielectric_response": {"method": "Perturbation theory in r²SCAN+rVV10 by our DFT code, on a shifted 2×2×2 mesh, with the ions' part from the harmonic modes at Γ. One soft mode can dominate that part in a cell.", "known_error": "These weren't themselves checked against measurements. In 356 oxide cells both constants were a median 2% above those of a method in VASP, whose static constant erred by about 25% against measured oxides. That one was 1.6 to 1.8 times too high for five of nine films with much La or Zr, and only 0.4 to 0.6 of the four highest measured constants, those of Nb₂O₅, SrTa₂O₆, LaLuO₃ and a bismuth borate.", "electronic_dielectric_constant": 3.81, "static_dielectric_constant": 16.3, "mean_born_charges_e": {"Hf": 4.84, "La": 4.23, "O": -2.27, "Si": 3.49, "Ti": 4.48}}, "run_times": ["r²SCAN+rVV10 relaxation, perturbation theory with a field and Allen–Feldman sums in our DFT code (100 atoms): 704 s on 16 vCPUs (AMD EPYC)."]}